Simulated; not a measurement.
{"material": "amorphous Sc₀.₆Hf₀.₄O₁.₇ on GaN", "family": "amorphous insulators on GaN and silicon carbide", "design": {"channel": "GaN", "host": "Sc", "guest": "Hf", "share": 0.4, "nitrogen": 0}, "what": "one periodic stack of amorphous Sc₀.₆Hf₀.₄O₁.₇ and GaN(0001), with two interfaces", "formula": "Ga120Hf16Sc24H18N120O77", "method": "Quenched from the melt with the learned potential PET-MAD, and partly relaxed in r²SCAN with the channel's inner planes held. The barriers use this stack's line-up, HSE06 edges for the channel, and dielectric-dependent PBE0 edges for the vibrating glass. The channel is two mirrored halves, whose backs are capped with hydrogen and face each other across a gap.", "check_against_measurements": {"summary": "Barriers for holes were compared with 18 photoemission values from three groups, mostly of simple oxides on GaN. A change of insulator within one group's values was 0.63 eV off, against 1.03 eV for predicting no change, but among the metal oxides alone it was hardly better than predicting no change. Barriers for electrons failed the same check (1.6 eV off, no better than no change), and oxynitrides, the interface's own dipole and the other properties are unchecked.", "properties": {"barrier for holes": {"bar": "missed, with an error in a change of 0.63 eV, where 0.5 was allowed and predicting no change gives 1.03", "least_change_taken_as_resolved": "0.65 eV"}}, "failed": {"barrier for electrons": "an error in a change of 1.63 eV, against a bar of 0.50 and 1.60 for predicting no change"}}, "caveats": ["The hybrid's gaps of these glasses can miss those of real films by about 2 eV either way. Silica's is 9.9 eV against a measured 8.9 (Afanas'ev and Stesmans, 2000), and MgO's barriers on GaN are 2.3 eV for holes and 0.1 for electrons, against a measured 1.2 and 2.8 (Supardan and colleagues, 2019)."], "caution": "Some of these results are doubtful; see the notes after them.", "quench_ps": 13.8, "barriers_ev": {"electrons": 1.762, "holes": 1.185}, "r2scan_gap_at_one_k_point_ev": 2.191, "largest_force_left_ev_angstrom": 0.103, "structure_from_learned_potential": {"lattice_angstrom": [[9.567, 5.524, 0.0], [-9.567, 5.524, 0.0], [0.0, 0.0, 44.551]], "sites_fractional": [["Ga", 0.0, 0.5003, 0.6294], ["Ga", 0.1601, 0.8289, 0.632], ["Ga", 0.9949, 0.9978, 0.6288], ["Ga", 0.1702, 0.3355, 0.6304], ["Ga", 0.3297, 0.6665, 0.6299], ["Ga", 0.3348, 0.1671, 0.6276], ["Ga", 0.4998, 0.5044, 0.6298], ["Ga", 0.6641, 0.8333, 0.629], ["Ga", 0.4974, 0.9982, 0.6297], ["Ga", 0.6675, 0.3342, 0.6283], ["Ga", 0.8309, 0.6683, 0.6313], ["Ga", 0.8323, 0.1674, 0.6269], ["N", 0.1645, 0.6671, 0.6154], ["N", 0.3288, 0.9956, 0.6161], ["N", 0.1654, 0.1654, 0.6157], ["N", 0.3325, 0.5023, 0.6152], ["N", 0.4969, 0.8328, 0.6153], ["N", 0.5007, 0.3365, 0.6154], ["N", 0.6669, 0.6688, 0.6152], ["N", 0.8307, 0.9992, 0.6144], ["N", 0.6626, 0.1647, 0.6144], ["N", 0.8332, 0.5025, 0.6158], ["N", 0.9975, 0.8327, 0.6157], ["N", 0.0032, 0.3344, 0.6152], ["Ga", 0.1667, 0.6671, 0.5717], ["Ga", 0.3322, 0.9983, 0.5718], ["Ga", 0.1661, 0.1666, 0.5715], ["Ga", 0.3332, 0.5005, 0.5716], ["Ga", 0.4995, 0.8331, 0.5715], ["Ga", 0.5004, 0.3344, 0.5713], ["Ga", 0.6672, 0.667, 0.5716], ["Ga", 0.833, 0.9994, 0.5709], ["Ga", 0.6656, 0.166, 0.5709], ["Ga", 0.8337, 0.5011, 0.5717], ["Ga", 0.9999, 0.8328, 0.5719], ["Ga", 0.0014, 0.3341, 0.5714], ["N", 0.0, 0.5, 0.5571], ["N", 0.1667, 0.8333, 0.5571], ["N", 0.0, 0.0, 0.5571], ["N", 0.1667, 0.3333, 0.5571], ["N", 0.3333, 0.6667, 0.5571], ["N", 0.3333, 0.1667, 0.5571], ["N", 0.5, 0.5, 0.5571], ["N", 0.6667, 0.8333, 0.5571], ["N", 0.5, 0.0, 0.5571], ["N", 0.6667, 0.3333, 0.5571], ["N", 0.8333, 0.6667, 0.5571], ["N", 0.8333, 0.1667, 0.5571], ["Ga", 0.0, 0.5, 0.5132], ["Ga", 0.1667, 0.8333, 0.5132], ["Ga", 0.0, 0.0, 0.5132], ["Ga", 0.1667, 0.3333, 0.5132], ["Ga", 0.3333, 0.6667, 0.5132], ["Ga", 0.3333, 0.1667, 0.5132], ["Ga", 0.5, 0.5, 0.5132], ["Ga", 0.6667, 0.8333, 0.5132], ["Ga", 0.5, 0.0, 0.5132], ["Ga", 0.6667, 0.3333, 0.5132], ["Ga", 0.8333, 0.6667, 0.5132], ["Ga", 0.8333, 0.1667, 0.5132], ["N", 0.1667, 0.6667, 0.4988], ["N", 0.3333, 1.0, 0.4988], ["N", 0.1667, 0.1667, 0.4988], ["N", 0.3333, 0.5, 0.4988], ["N", 0.5, 0.8333, 0.4988], ["N", 0.5, 0.3333, 0.4988], ["N", 0.6667, 0.6667, 0.4988], ["N", 0.8333, 1.0, 0.4988], ["N", 0.6667, 0.1667, 0.4988], ["N", 0.8333, 0.5, 0.4988], ["N", 0.0, 0.8333, 0.4988], ["N", 1.0, 0.3333, 0.4988], ["Ga", 0.1667, 0.6667, 0.4549], ["Ga", 0.3333, 1.0, 0.4549], ["Ga", 0.1667, 0.1667, 0.4549], ["Ga", 0.3333, 0.5, 0.4549], ["Ga", 0.5, 0.8333, 0.4549], ["Ga", 0.5, 0.3333, 0.4549], ["Ga", 0.6667, 0.6667, 0.4549], ["Ga", 0.8333, 1.0, 0.4549], ["Ga", 0.6667, 0.1667, 0.4549], ["Ga", 0.8333, 0.5, 0.4549], ["Ga", 0.0, 0.8333, 0.4549], ["Ga", 1.0, 0.3333, 0.4549], ["N", 0.0, 0.5, 0.4405], ["N", 0.1667, 0.8333, 0.4405], ["N", 0.0, 0.0, 0.4405], ["N", 0.1667, 0.3333, 0.4405], ["N", 0.3333, 0.6667, 0.4405], ["N", 0.3333, 0.1667, 0.4405], ["N", 0.5, 0.5, 0.4405], ["N", 0.6667, 0.8333, 0.4405], ["N", 0.5, 0.0, 0.4405], ["N", 0.6667, 0.3333, 0.4405], ["N", 0.8333, 0.6667, 0.4405], ["N", 0.8333, 0.1667, 0.4405], ["Ga", 0.0, 0.5, 0.3966], ["Ga", 0.1667, 0.8333, 0.3966], ["Ga", 0.0, 0.0, 0.3966], ["Ga", 0.1667, 0.3333, 0.3966], ["Ga", 0.3333, 0.6667, 0.3966], ["Ga", 0.3333, 0.1667, 0.3966], ["Ga", 0.5, 0.5, 0.3966], ["Ga", 0.6667, 0.8333, 0.3966], ["Ga", 0.5, 0.0, 0.3966], ["Ga", 0.6667, 0.3333, 0.3966], ["Ga", 0.8333, 0.6667, 0.3966], ["Ga", 0.8333, 0.1667, 0.3966], ["N", 0.1667, 0.6667, 0.3822], ["N", 0.3333, 1.0, 0.3822], ["N", 0.1667, 0.1667, 0.3822], ["N", 0.3333, 0.5, 0.3822], ["N", 0.5, 0.8333, 0.3822], ["N", 0.5, 0.3333, 0.3822], ["N", 0.6667, 0.6667, 0.3822], ["N", 0.8333, 1.0, 0.3822], ["N", 0.6667, 0.1667, 0.3822], ["N", 0.8333, 0.5, 0.3822], ["N", 0.0, 0.8333, 0.3822], ["N", 1.0, 0.3333, 0.3822], ["H", 0.3333, 1.0, 0.3593], ["H", 0.1667, 0.1667, 0.3593], ["H", 0.3333, 0.5, 0.3593], ["H", 0.5, 0.8333, 0.3593], ["H", 0.6667, 0.6667, 0.3593], ["H", 0.6667, 0.1667, 0.3593], ["H", 0.8333, 0.5, 0.3593], ["H", 0.0, 0.8333, 0.3593], ["H", 1.0, 0.3333, 0.3593], ["Ga", 0.0046, 0.4983, 0.9972], ["Ga", 0.173, 0.8366, 0.9984], ["Ga", 0.0021, 0.0037, 0.0013], ["Ga", 0.1704, 0.3327, 0.9984], ["Ga", 0.3379, 0.6644, 0.9992], ["Ga", 0.3373, 0.1658, 0.0001], ["Ga", 0.5025, 0.4969, 0.9998], ["Ga", 0.6694, 0.8315, 0.9995], ["Ga", 0.5028, 0.9999, 0.0007], ["Ga", 0.6695, 0.3356, 0.001], ["Ga", 0.8381, 0.6685, 0.0014], ["Ga", 0.8316, 0.1674, 0.0002], ["N", 0.1701, 0.6671, 0.0121], ["N", 0.3353, 0.9981, 0.0146], ["N", 0.1696, 0.1682, 0.0143], ["N", 0.3358, 0.4994, 0.0141], ["N", 0.5023, 0.8311, 0.0139], ["N", 0.5031, 0.3337, 0.0151], ["N", 0.6695, 0.6657, 0.0142], ["N", 0.8327, 0.0, 0.0145], ["N", 0.6665, 0.1672, 0.0152], ["N", 0.8409, 0.5022, 0.0141], ["N", 0.0067, 0.8367, 0.014], ["N", 0.0026, 0.3329, 0.0131], ["Ga", 0.1669, 0.6667, 0.0572], ["Ga", 0.3333, 0.9997, 0.0582], ["Ga", 0.1674, 0.1676, 0.0581], ["Ga", 0.3335, 0.4998, 0.0579], ["Ga", 0.5003, 0.8328, 0.058], ["Ga", 0.5004, 0.3335, 0.0584], ["Ga", 0.6667, 0.6664, 0.0582], ["Ga", 0.8329, 0.9999, 0.0583], ["Ga", 0.6666, 0.1667, 0.0586], ["Ga", 0.8349, 0.5001, 0.0581], ["Ga", 0.0016, 0.834, 0.0582], ["Ga", 0.0007, 0.3336, 0.0575], ["N", 0.0, 0.5, 0.0727], ["N", 0.1667, 0.8333, 0.0727], ["N", 0.0, 0.0, 0.0727], ["N", 0.1667, 0.3333, 0.0727], ["N", 0.3333, 0.6667, 0.0727], ["N", 0.3333, 0.1667, 0.0727], ["N", 0.5, 0.5, 0.0727], ["N", 0.6667, 0.8333, 0.0727], ["N", 0.5, 0.0, 0.0727], ["N", 0.6667, 0.3333, 0.0727], ["N", 0.8333, 0.6667, 0.0727], ["N", 0.8333, 0.1667, 0.0727], ["Ga", 0.0, 0.5, 0.1166], ["Ga", 0.1667, 0.8333, 0.1166], ["Ga", 0.0, 0.0, 0.1166], ["Ga", 0.1667, 0.3333, 0.1166], ["Ga", 0.3333, 0.6667, 0.1166], ["Ga", 0.3333, 0.1667, 0.1166], ["Ga", 0.5, 0.5, 0.1166], ["Ga", 0.6667, 0.8333, 0.1166], ["Ga", 0.5, 0.0, 0.1166], ["Ga", 0.6667, 0.3333, 0.1166], ["Ga", 0.8333, 0.6667, 0.1166], ["Ga", 0.8333, 0.1667, 0.1166], ["N", 0.1667, 0.6667, 0.131], ["N", 0.3333, 1.0, 0.131], ["N", 0.1667, 0.1667, 0.131], ["N", 0.3333, 0.5, 0.131], ["N", 0.5, 0.8333, 0.131], ["N", 0.5, 0.3333, 0.131], ["N", 0.6667, 0.6667, 0.131], ["N", 0.8333, 1.0, 0.131], ["N", 0.6667, 0.1667, 0.131], ["N", 0.8333, 0.5, 0.131], ["N", 0.0, 0.8333, 0.131], ["N", 1.0, 0.3333, 0.131], ["Ga", 0.1667, 0.6667, 0.1749], ["Ga", 0.3333, 1.0, 0.1749], ["Ga", 0.1667, 0.1667, 0.1749], ["Ga", 0.3333, 0.5, 0.1749], ["Ga", 0.5, 0.8333, 0.1749], ["Ga", 0.5, 0.3333, 0.1749], ["Ga", 0.6667, 0.6667, 0.1749], ["Ga", 0.8333, 1.0, 0.1749], ["Ga", 0.6667, 0.1667, 0.1749], ["Ga", 0.8333, 0.5, 0.1749], ["Ga", 0.0, 0.8333, 0.1749], ["Ga", 1.0, 0.3333, 0.1749], ["N", 0.0, 0.5, 0.1893], ["N", 0.1667, 0.8333, 0.1893], ["N", 0.0, 0.0, 0.1893], ["N", 0.1667, 0.3333, 0.1893], ["N", 0.3333, 0.6667, 0.1893], ["N", 0.3333, 0.1667, 0.1893], ["N", 0.5, 0.5, 0.1893], ["N", 0.6667, 0.8333, 0.1893], ["N", 0.5, 0.0, 0.1893], ["N", 0.6667, 0.3333, 0.1893], ["N", 0.8333, 0.6667, 0.1893], ["N", 0.8333, 0.1667, 0.1893], ["Ga", 0.0, 0.5, 0.2332], ["Ga", 0.1667, 0.8333, 0.2332], ["Ga", 0.0, 0.0, 0.2332], ["Ga", 0.1667, 0.3333, 0.2332], ["Ga", 0.3333, 0.6667, 0.2332], ["Ga", 0.3333, 0.1667, 0.2332], ["Ga", 0.5, 0.5, 0.2332], ["Ga", 0.6667, 0.8333, 0.2332], ["Ga", 0.5, 0.0, 0.2332], ["Ga", 0.6667, 0.3333, 0.2332], ["Ga", 0.8333, 0.6667, 0.2332], ["Ga", 0.8333, 0.1667, 0.2332], ["N", 0.1667, 0.6667, 0.2476], ["N", 0.3333, 1.0, 0.2476], ["N", 0.1667, 0.1667, 0.2476], ["N", 0.3333, 0.5, 0.2476], ["N", 0.5, 0.8333, 0.2476], ["N", 0.5, 0.3333, 0.2476], ["N", 0.6667, 0.6667, 0.2476], ["N", 0.8333, 1.0, 0.2476], ["N", 0.6667, 0.1667, 0.2476], ["N", 0.8333, 0.5, 0.2476], ["N", 0.0, 0.8333, 0.2476], ["N", 1.0, 0.3333, 0.2476], ["H", 0.3333, 1.0, 0.2704], ["H", 0.1667, 0.1667, 0.2704], ["H", 0.3333, 0.5, 0.2704], ["H", 0.5, 0.8333, 0.2704], ["H", 0.6667, 0.6667, 0.2704], ["H", 0.6667, 0.1667, 0.2704], ["H", 0.8333, 0.5, 0.2704], ["H", 0.0, 0.8333, 0.2704], ["H", 1.0, 0.3333, 0.2704], ["O", 0.6399, 0.9804, 0.7222], ["Sc", 0.6669, 0.6304, 0.7047], ["O", 0.9523, 0.6927, 0.9052], ["O", 0.8955, 0.9091, 0.9067], ["O", 0.9065, 0.7408, 0.8454], ["O", 0.6468, 0.3971, 0.8398], ["O", 0.0361, 0.0622, 0.8406], ["O", 0.0753, 0.725, 0.7292], ["O", 0.3476, 0.1669, 0.6699], ["O", 0.6721, 0.3143, 0.6698], ["O", 0.5897, 0.1439, 0.7793], ["O", 0.7772, 0.3441, 0.9069], ["O", 0.4467, 0.8021, 0.8461], ["Hf", 0.0035, 0.8431, 0.9368], ["O", 0.1412, 0.2583, 0.7783], ["Sc", 0.6538, 0.1764, 0.9354], ["O", 0.9387, 0.739, 0.788], ["O", 0.4883, 0.9979, 0.6726], ["Sc", 0.9304, 0.5809, 0.7606], ["O", 0.3448, 0.802, 0.7288], ["O", 0.1889, 0.3482, 0.957], ["Sc", 0.3457, 0.2995, 0.9328], ["O", 0.4891, 0.2976, 0.9009], ["O", 0.4999, 0.9935, 0.9592], ["Sc", 0.1714, 0.1419, 0.6899], ["Sc", 0.8844, 0.2898, 0.8807], ["Hf", 0.5031, 0.1643, 0.6937], ["O", 0.1339, 0.5444, 0.7764], ["O", 0.657, 0.8536, 0.6703], ["O", 0.6461, 0.6267, 0.9005], ["O", 0.0239, 0.9999, 0.7837], ["Hf", 0.2997, 0.3715, 0.8089], ["Hf", 0.7871, 0.7791, 0.8736], ["O", 0.7028, 0.4723, 0.7747], ["Hf", 0.7582, 0.5818, 0.814], ["O", 0.0161, 0.4956, 0.9542], ["O", 0.8794, 0.4824, 0.8077], ["Sc", 0.3318, 0.6541, 0.7624], ["O", 0.7094, 0.8873, 0.8535], ["Hf", 0.9847, 0.805, 0.7032], ["O", 0.7832, 0.9883, 0.7794], ["Sc", 0.5613, 0.7441, 0.8199], ["O", 0.1207, 0.341, 0.8308], ["Hf", 0.1724, 0.4774, 0.9274], ["O", 0.2553, 0.975, 0.7874], ["O", 0.9591, 0.4578, 0.7282], ["Sc", 0.0548, 0.4956, 0.821], ["Sc", 0.8505, 0.5037, 0.9352], ["O", 0.3457, 0.1701, 0.96], ["Sc", 0.0599, 0.3633, 0.7507], ["O", 0.2071, 0.6736, 0.9063], ["Sc", 0.956, 0.1444, 0.8093], ["O", 0.82, 0.8625, 0.72], ["O", 0.5092, 0.8121, 0.9083], ["Sc", 0.0724, 0.9058, 0.821], ["O", 0.3958, 0.5687, 0.7968], ["O", 0.8271, 0.6604, 0.7334], ["O", 0.7424, 0.0853, 0.9025], ["O", 0.5251, 0.4241, 0.7198], ["Hf", 0.3586, 0.453, 0.704], ["O", 0.3508, 0.4907, 0.9091], ["O", 0.1581, 0.7026, 0.8297], ["O", 0.3241, 0.68, 0.6716], ["Sc", 0.368, 0.1107, 0.879], ["Hf", 0.5821, 0.9603, 0.8736], ["O", 0.6879, 0.7112, 0.7902], ["Hf", 0.4892, 0.818, 0.6981], ["O", 0.521, 0.0792, 0.8458], ["O", 0.6944, 0.3469, 0.9601], ["O", 0.3933, 0.1178, 0.7331], ["O", 0.6203, 0.6192, 0.8426], ["Sc", 0.6874, 0.2522, 0.821], ["O", 0.3467, 0.6648, 0.9558], ["Sc", 0.5519, 0.319, 0.755], ["O", 0.9957, 0.4878, 0.6708], ["Hf", 0.3557, 0.8388, 0.9317], ["O", 0.4412, 0.0023, 0.9019], ["O", 0.1241, 0.7978, 0.6728], ["O", 0.8648, 0.6788, 0.9597], ["O", 0.8343, 0.1725, 0.6679], ["Sc", 0.1465, 0.6341, 0.7016], ["Hf", 0.2091, 0.1195, 0.7605], ["Sc", 0.1452, 0.2205, 0.8702], ["O", 0.2081, 0.3314, 0.6711], ["O", 0.062, 0.312, 0.8989], ["Hf", 0.7393, 0.1193, 0.7569], ["O", 0.9862, 0.0008, 0.671], ["Hf", 0.5221, 0.6508, 0.931], ["O", 0.3461, 0.3182, 0.8491], ["Sc", 0.818, 0.0122, 0.6949], ["O", 0.5057, 0.5323, 0.6702], ["O", 0.6725, 0.2481, 0.7242], ["Sc", 0.3926, 0.9637, 0.7604], ["Sc", 0.5376, 0.4425, 0.8706], ["O", 0.9937, 0.4875, 0.8649], ["O", 0.2277, 0.511, 0.7245], ["O", 0.8223, 0.6799, 0.6727], ["Sc", 0.3405, 0.8809, 0.8259], ["O", 0.1051, 0.9943, 0.7238], ["O", 0.2181, 0.1405, 0.8997], ["Sc", 0.0839, 0.686, 0.8732], ["O", 0.8034, 0.1506, 0.9591], ["O", 0.2214, 0.9405, 0.8533], ["Hf", 0.845, 0.8384, 0.7651], ["O", 0.2424, 0.2652, 0.7256], ["O", 0.4981, 0.4955, 0.9584], ["Hf", 0.8439, 0.3249, 0.6954], ["O", 0.9803, 0.9913, 0.9598], ["O", 0.3845, 0.2793, 0.7822], ["O", 0.816, 0.1963, 0.8399], ["O", 0.4245, 0.8345, 0.7868], ["O", 0.9012, 0.1969, 0.7231], ["O", 0.1808, 0.8472, 0.9542], ["Sc", 0.8193, 0.0018, 0.937], ["O", 0.8986, 0.2668, 0.7813], ["O", 0.6708, 0.8217, 0.9572], ["O", 0.5005, 0.6621, 0.7207]]}, "structure_after_r2scan": {"lattice_angstrom": [[9.567, 5.524, 0.0], [-9.567, 5.524, 0.0], [0.0, 0.0, 44.551]], "sites_fractional": [["Ga", 0.9989, 0.4995, 0.63], ["Ga", 0.1587, 0.8279, 0.6324], ["Ga", 0.9935, 0.9971, 0.6291], ["Ga", 0.1692, 0.3348, 0.6305], ["Ga", 0.3283, 0.6655, 0.6304], ["Ga", 0.3339, 0.1664, 0.6279], ["Ga", 0.4988, 0.5041, 0.63], ["Ga", 0.6627, 0.8326, 0.6296], ["Ga", 0.4963, 0.9977, 0.63], ["Ga", 0.6663, 0.3338, 0.6287], ["Ga", 0.8296, 0.6677, 0.6315], ["Ga", 0.8311, 0.1671, 0.6274], ["N", 0.1634, 0.6663, 0.6157], ["N", 0.3279, 0.995, 0.6162], ["N", 0.1645, 0.1647, 0.6158], ["N", 0.3315, 0.5017, 0.6153], ["N", 0.4956, 0.8321, 0.6157], ["N", 0.4998, 0.3361, 0.6156], ["N", 0.666, 0.6686, 0.6153], ["N", 0.8294, 0.9988, 0.6148], ["N", 0.6616, 0.1644, 0.6147], ["N", 0.8323, 0.5019, 0.6161], ["N", 0.9965, 0.8322, 0.6159], ["N", 0.002, 0.3339, 0.6155], ["Ga", 0.1665, 0.667, 0.572], ["Ga", 0.3321, 0.9982, 0.572], ["Ga", 0.166, 0.1666, 0.5716], ["Ga", 0.3331, 0.5005, 0.5717], ["Ga", 0.4993, 0.833, 0.5717], ["Ga", 0.5003, 0.3344, 0.5715], ["Ga", 0.6671, 0.6671, 0.5717], ["Ga", 0.8327, 0.9994, 0.5712], ["Ga", 0.6655, 0.166, 0.5711], ["Ga", 0.8337, 0.5011, 0.5719], ["Ga", 0.9997, 0.8327, 0.5721], ["Ga", 0.0012, 0.3341, 0.5716], ["N", 0.0, 0.5, 0.5571], ["N", 0.1667, 0.8333, 0.5571], ["N", 0.0, 0.0, 0.5571], ["N", 0.1667, 0.3333, 0.5571], ["N", 0.3333, 0.6667, 0.5571], ["N", 0.3333, 0.1667, 0.5571], ["N", 0.5, 0.5, 0.5571], ["N", 0.6667, 0.8333, 0.5571], ["N", 0.5, 0.0, 0.5571], ["N", 0.6667, 0.3333, 0.5571], ["N", 0.8333, 0.6667, 0.5571], ["N", 0.8333, 0.1667, 0.5571], ["Ga", 0.0, 0.5, 0.5132], ["Ga", 0.1667, 0.8333, 0.5132], ["Ga", 0.0, 0.0, 0.5132], ["Ga", 0.1667, 0.3333, 0.5132], ["Ga", 0.3333, 0.6667, 0.5132], ["Ga", 0.3333, 0.1667, 0.5132], ["Ga", 0.5, 0.5, 0.5132], ["Ga", 0.6667, 0.8333, 0.5132], ["Ga", 0.5, 0.0, 0.5132], ["Ga", 0.6667, 0.3333, 0.5132], ["Ga", 0.8333, 0.6667, 0.5132], ["Ga", 0.8333, 0.1667, 0.5132], ["N", 0.1667, 0.6667, 0.4988], ["N", 0.3333, 1.0, 0.4988], ["N", 0.1667, 0.1667, 0.4988], ["N", 0.3333, 0.5, 0.4988], ["N", 0.5, 0.8333, 0.4988], ["N", 0.5, 0.3333, 0.4988], ["N", 0.6667, 0.6667, 0.4988], ["N", 0.8333, 1.0, 0.4988], ["N", 0.6667, 0.1667, 0.4988], ["N", 0.8333, 0.5, 0.4988], ["N", 0.0, 0.8333, 0.4988], ["N", 1.0, 0.3333, 0.4988], ["Ga", 0.1667, 0.6667, 0.4549], ["Ga", 0.3333, 1.0, 0.4549], ["Ga", 0.1667, 0.1667, 0.4549], ["Ga", 0.3333, 0.5, 0.4549], ["Ga", 0.5, 0.8333, 0.4549], ["Ga", 0.5, 0.3333, 0.4549], ["Ga", 0.6667, 0.6667, 0.4549], ["Ga", 0.8333, 1.0, 0.4549], ["Ga", 0.6667, 0.1667, 0.4549], ["Ga", 0.8333, 0.5, 0.4549], ["Ga", 0.0, 0.8333, 0.4549], ["Ga", 1.0, 0.3333, 0.4549], ["N", 0.0, 0.5, 0.4405], ["N", 0.1667, 0.8333, 0.4405], ["N", 0.0, 0.0, 0.4405], ["N", 0.1667, 0.3333, 0.4405], ["N", 0.3333, 0.6667, 0.4405], ["N", 0.3333, 0.1667, 0.4405], ["N", 0.5, 0.5, 0.4405], ["N", 0.6667, 0.8333, 0.4405], ["N", 0.5, 0.0, 0.4405], ["N", 0.6667, 0.3333, 0.4405], ["N", 0.8333, 0.6667, 0.4405], ["N", 0.8333, 0.1667, 0.4405], ["Ga", 0.0, 0.5, 0.3966], ["Ga", 0.1667, 0.8333, 0.3966], ["Ga", 0.0, 0.0, 0.3966], ["Ga", 0.1667, 0.3333, 0.3966], ["Ga", 0.3333, 0.6667, 0.3966], ["Ga", 0.3333, 0.1667, 0.3966], ["Ga", 0.5, 0.5, 0.3966], ["Ga", 0.6667, 0.8333, 0.3966], ["Ga", 0.5, 0.0, 0.3966], ["Ga", 0.6667, 0.3333, 0.3966], ["Ga", 0.8333, 0.6667, 0.3966], ["Ga", 0.8333, 0.1667, 0.3966], ["N", 0.1667, 0.6667, 0.3822], ["N", 0.3333, 1.0, 0.3822], ["N", 0.1667, 0.1667, 0.3822], ["N", 0.3333, 0.5, 0.3822], ["N", 0.5, 0.8333, 0.3822], ["N", 0.5, 0.3333, 0.3822], ["N", 0.6667, 0.6667, 0.3822], ["N", 0.8333, 1.0, 0.3822], ["N", 0.6667, 0.1667, 0.3822], ["N", 0.8333, 0.5, 0.3822], ["N", 0.0, 0.8333, 0.3822], ["N", 1.0, 0.3333, 0.3822], ["H", 0.3333, 1.0, 0.3593], ["H", 0.1667, 0.1667, 0.3593], ["H", 0.3333, 0.5, 0.3593], ["H", 0.5, 0.8333, 0.3593], ["H", 0.6667, 0.6667, 0.3593], ["H", 0.6667, 0.1667, 0.3593], ["H", 0.8333, 0.5, 0.3593], ["H", 0.0, 0.8333, 0.3593], ["H", 1.0, 0.3333, 0.3593], ["Ga", 0.0047, 0.499, 0.9973], ["Ga", 0.1732, 0.8377, 0.9978], ["Ga", 0.0019, 0.0035, 0.0013], ["Ga", 0.1705, 0.334, 0.9985], ["Ga", 0.338, 0.6656, 0.9989], ["Ga", 0.3368, 0.1668, 0.0003], ["Ga", 0.5021, 0.4976, 0.9997], ["Ga", 0.6691, 0.8316, 0.9999], ["Ga", 0.5022, 0.9999, 0.0008], ["Ga", 0.6694, 0.3357, 0.0013], ["Ga", 0.8384, 0.6692, 0.0015], ["Ga", 0.8316, 0.1672, 0.0007], ["N", 0.1705, 0.6681, 0.012], ["N", 0.3351, 0.9989, 0.0146], ["N", 0.1689, 0.1691, 0.0144], ["N", 0.3359, 0.5007, 0.0141], ["N", 0.5023, 0.8316, 0.014], ["N", 0.5032, 0.3346, 0.0151], ["N", 0.6696, 0.6657, 0.0143], ["N", 0.8328, 0.9998, 0.0148], ["N", 0.6663, 0.1672, 0.0153], ["N", 0.8412, 0.5026, 0.0142], ["N", 0.0072, 0.8371, 0.0142], ["N", 0.0026, 0.3337, 0.0132], ["Ga", 0.167, 0.667, 0.057], ["Ga", 0.3331, 0.9996, 0.0581], ["Ga", 0.1672, 0.1677, 0.058], ["Ga", 0.3335, 0.5001, 0.0578], ["Ga", 0.5001, 0.8328, 0.0579], ["Ga", 0.5004, 0.3337, 0.0584], ["Ga", 0.6666, 0.6663, 0.0581], ["Ga", 0.8329, 0.9999, 0.0583], ["Ga", 0.6664, 0.1666, 0.0586], ["Ga", 0.835, 0.5002, 0.058], ["Ga", 0.0018, 0.8342, 0.0581], ["Ga", 0.0008, 0.3338, 0.0575], ["N", 0.0, 0.5, 0.0727], ["N", 0.1667, 0.8333, 0.0727], ["N", 0.0, 0.0, 0.0727], ["N", 0.1667, 0.3333, 0.0727], ["N", 0.3333, 0.6667, 0.0727], ["N", 0.3333, 0.1667, 0.0727], ["N", 0.5, 0.5, 0.0727], ["N", 0.6667, 0.8333, 0.0727], ["N", 0.5, 0.0, 0.0727], ["N", 0.6667, 0.3333, 0.0727], ["N", 0.8333, 0.6667, 0.0727], ["N", 0.8333, 0.1667, 0.0727], ["Ga", 0.0, 0.5, 0.1166], ["Ga", 0.1667, 0.8333, 0.1166], ["Ga", 0.0, 0.0, 0.1166], ["Ga", 0.1667, 0.3333, 0.1166], ["Ga", 0.3333, 0.6667, 0.1166], ["Ga", 0.3333, 0.1667, 0.1166], ["Ga", 0.5, 0.5, 0.1166], ["Ga", 0.6667, 0.8333, 0.1166], ["Ga", 0.5, 0.0, 0.1166], ["Ga", 0.6667, 0.3333, 0.1166], ["Ga", 0.8333, 0.6667, 0.1166], ["Ga", 0.8333, 0.1667, 0.1166], ["N", 0.1667, 0.6667, 0.131], ["N", 0.3333, 1.0, 0.131], ["N", 0.1667, 0.1667, 0.131], ["N", 0.3333, 0.5, 0.131], ["N", 0.5, 0.8333, 0.131], ["N", 0.5, 0.3333, 0.131], ["N", 0.6667, 0.6667, 0.131], ["N", 0.8333, 1.0, 0.131], ["N", 0.6667, 0.1667, 0.131], ["N", 0.8333, 0.5, 0.131], ["N", 0.0, 0.8333, 0.131], ["N", 1.0, 0.3333, 0.131], ["Ga", 0.1667, 0.6667, 0.1749], ["Ga", 0.3333, 1.0, 0.1749], ["Ga", 0.1667, 0.1667, 0.1749], ["Ga", 0.3333, 0.5, 0.1749], ["Ga", 0.5, 0.8333, 0.1749], ["Ga", 0.5, 0.3333, 0.1749], ["Ga", 0.6667, 0.6667, 0.1749], ["Ga", 0.8333, 1.0, 0.1749], ["Ga", 0.6667, 0.1667, 0.1749], ["Ga", 0.8333, 0.5, 0.1749], ["Ga", 0.0, 0.8333, 0.1749], ["Ga", 1.0, 0.3333, 0.1749], ["N", 0.0, 0.5, 0.1893], ["N", 0.1667, 0.8333, 0.1893], ["N", 0.0, 0.0, 0.1893], ["N", 0.1667, 0.3333, 0.1893], ["N", 0.3333, 0.6667, 0.1893], ["N", 0.3333, 0.1667, 0.1893], ["N", 0.5, 0.5, 0.1893], ["N", 0.6667, 0.8333, 0.1893], ["N", 0.5, 0.0, 0.1893], ["N", 0.6667, 0.3333, 0.1893], ["N", 0.8333, 0.6667, 0.1893], ["N", 0.8333, 0.1667, 0.1893], ["Ga", 0.0, 0.5, 0.2332], ["Ga", 0.1667, 0.8333, 0.2332], ["Ga", 0.0, 0.0, 0.2332], ["Ga", 0.1667, 0.3333, 0.2332], ["Ga", 0.3333, 0.6667, 0.2332], ["Ga", 0.3333, 0.1667, 0.2332], ["Ga", 0.5, 0.5, 0.2332], ["Ga", 0.6667, 0.8333, 0.2332], ["Ga", 0.5, 0.0, 0.2332], ["Ga", 0.6667, 0.3333, 0.2332], ["Ga", 0.8333, 0.6667, 0.2332], ["Ga", 0.8333, 0.1667, 0.2332], ["N", 0.1667, 0.6667, 0.2476], ["N", 0.3333, 1.0, 0.2476], ["N", 0.1667, 0.1667, 0.2476], ["N", 0.3333, 0.5, 0.2476], ["N", 0.5, 0.8333, 0.2476], ["N", 0.5, 0.3333, 0.2476], ["N", 0.6667, 0.6667, 0.2476], ["N", 0.8333, 1.0, 0.2476], ["N", 0.6667, 0.1667, 0.2476], ["N", 0.8333, 0.5, 0.2476], ["N", 0.0, 0.8333, 0.2476], ["N", 1.0, 0.3333, 0.2476], ["H", 0.3333, 1.0, 0.2704], ["H", 0.1667, 0.1667, 0.2704], ["H", 0.3333, 0.5, 0.2704], ["H", 0.5, 0.8333, 0.2704], ["H", 0.6667, 0.6667, 0.2704], ["H", 0.6667, 0.1667, 0.2704], ["H", 0.8333, 0.5, 0.2704], ["H", 0.0, 0.8333, 0.2704], ["H", 1.0, 0.3333, 0.2704], ["O", 0.6351, 0.9775, 0.723], ["Sc", 0.6621, 0.6303, 0.7043], ["O", 0.9517, 0.6898, 0.9056], ["O", 0.8914, 0.9062, 0.9067], ["O", 0.9002, 0.735, 0.8457], ["O", 0.637, 0.3972, 0.8402], ["O", 0.0313, 0.054, 0.8402], ["O", 0.0694, 0.7225, 0.7296], ["O", 0.3458, 0.1655, 0.6701], ["O", 0.6688, 0.3139, 0.6703], ["O", 0.5818, 0.1376, 0.7796], ["O", 0.7751, 0.3433, 0.9078], ["O", 0.4513, 0.8147, 0.8463], ["Hf", 0.0035, 0.8427, 0.9364], ["O", 0.1361, 0.2532, 0.7777], ["Sc", 0.6532, 0.1731, 0.9359], ["O", 0.9326, 0.7361, 0.788], ["O", 0.4868, 0.9971, 0.673], ["Sc", 0.92, 0.5773, 0.7609], ["O", 0.3391, 0.7975, 0.7289], ["O", 0.1873, 0.3518, 0.9572], ["Sc", 0.3408, 0.2994, 0.9326], ["O", 0.4816, 0.2974, 0.9006], ["O", 0.4976, 0.9917, 0.9595], ["Sc", 0.1694, 0.1411, 0.6898], ["Sc", 0.8785, 0.2881, 0.8815], ["Hf", 0.5006, 0.1629, 0.694], ["O", 0.1321, 0.539, 0.7769], ["O", 0.654, 0.8508, 0.6709], ["O", 0.6451, 0.6259, 0.9009], ["O", 0.0195, 0.9958, 0.7833], ["Hf", 0.2919, 0.3678, 0.8091], ["Hf", 0.7827, 0.7783, 0.8734], ["O", 0.6961, 0.4696, 0.775], ["Hf", 0.7518, 0.5792, 0.8145], ["O", 0.0154, 0.4961, 0.9544], ["O", 0.874, 0.4821, 0.8079], ["Sc", 0.3295, 0.6505, 0.7629], ["O", 0.7095, 0.889, 0.8532], ["Hf", 0.9815, 0.8041, 0.7032], ["O", 0.7794, 0.9852, 0.7792], ["Sc", 0.5584, 0.745, 0.8207], ["O", 0.1071, 0.329, 0.8305], ["Hf", 0.1705, 0.478, 0.9268], ["O", 0.2507, 0.9725, 0.7877], ["O", 0.9532, 0.455, 0.7292], ["Sc", 0.0478, 0.4911, 0.8206], ["Sc", 0.8487, 0.5039, 0.9355], ["O", 0.341, 0.1722, 0.9604], ["Sc", 0.0545, 0.3618, 0.7512], ["O", 0.207, 0.6741, 0.906], ["Sc", 0.9601, 0.1325, 0.8062], ["O", 0.8183, 0.8628, 0.72], ["O", 0.5153, 0.8167, 0.9079], ["Sc", 0.066, 0.8973, 0.8212], ["O", 0.3897, 0.5658, 0.7984], ["O", 0.8213, 0.6599, 0.7336], ["O", 0.7422, 0.0854, 0.9042], ["O", 0.522, 0.4256, 0.72], ["Hf", 0.354, 0.4522, 0.7039], ["O", 0.3496, 0.4913, 0.909], ["O", 0.1523, 0.6983, 0.8293], ["O", 0.321, 0.676, 0.6721], ["Sc", 0.3622, 0.108, 0.8788], ["Hf", 0.594, 0.982, 0.8709], ["O", 0.6836, 0.7105, 0.7907], ["Hf", 0.4859, 0.8172, 0.6984], ["O", 0.4954, 0.0811, 0.8447], ["O", 0.6937, 0.345, 0.9607], ["O", 0.3892, 0.1158, 0.7333], ["O", 0.6153, 0.6202, 0.8432], ["Sc", 0.6624, 0.2439, 0.8219], ["O", 0.3477, 0.6676, 0.9556], ["Sc", 0.5458, 0.3188, 0.7547], ["O", 0.9929, 0.4866, 0.6714], ["Hf", 0.3628, 0.8408, 0.93], ["O", 0.4507, 0.0121, 0.9017], ["O", 0.1226, 0.7979, 0.6731], ["O", 0.8665, 0.6795, 0.9602], ["O", 0.8303, 0.1717, 0.6684], ["Sc", 0.1439, 0.6339, 0.7023], ["Hf", 0.2066, 0.1163, 0.7602], ["Sc", 0.1364, 0.2144, 0.8702], ["O", 0.2039, 0.3297, 0.6713], ["O", 0.0587, 0.3099, 0.8991], ["Hf", 0.7352, 0.1185, 0.7576], ["O", 0.9833, 0.9997, 0.6712], ["Hf", 0.5215, 0.6529, 0.9307], ["O", 0.3364, 0.3166, 0.8494], ["Sc", 0.8143, 0.0114, 0.6954], ["O", 0.5026, 0.5322, 0.6703], ["O", 0.6682, 0.2465, 0.7248], ["Sc", 0.3871, 0.9594, 0.7605], ["Sc", 0.528, 0.4439, 0.8712], ["O", 0.99, 0.4828, 0.8646], ["O", 0.2227, 0.5073, 0.7251], ["O", 0.8197, 0.6794, 0.6728], ["Sc", 0.3334, 0.8787, 0.826], ["O", 0.1033, 0.9931, 0.7237], ["O", 0.2106, 0.137, 0.8999], ["Sc", 0.0808, 0.6846, 0.873], ["O", 0.8016, 0.1471, 0.96], ["O", 0.2083, 0.9269, 0.8553], ["Hf", 0.8387, 0.8331, 0.765], ["O", 0.2419, 0.2639, 0.7255], ["O", 0.4957, 0.4972, 0.9585], ["Hf", 0.8403, 0.324, 0.6959], ["O", 0.9782, 0.9881, 0.9601], ["O", 0.3795, 0.2767, 0.7828], ["O", 0.7633, 0.1684, 0.8458], ["O", 0.4171, 0.8306, 0.787], ["O", 0.8962, 0.1957, 0.7239], ["O", 0.1804, 0.8483, 0.9542], ["Sc", 0.8167, 0.9988, 0.937], ["O", 0.894, 0.2611, 0.7832], ["O", 0.669, 0.8199, 0.9579], ["O", 0.4966, 0.6609, 0.721]]}, "definitions": "The barrier for holes is the channel's valence edge less the insulator's, and that for electrons is the insulator's conduction edge less the channel's. By our own rule, the glass's valence edge passes over one filled level for every 20 anions, which in oxides usually puts it 0.2 to 0.7 eV under the highest, and with nitrogen can put it further. Its conduction edge passes over up to as many empty levels that are spread over fewer than ten atoms.", "notes_on_the_results": {"known_limit": "Against 12 measured cases on GaN and SiC, ten of this method's conduction edges were within about 0.8 eV, as often high as low. MgO's was about 3 eV too low, and that of an oxide of Al and Ti 1.5 eV too high. So a change in the barrier for electrons between insulators was no better than predicting none. "}, "run_times": ["r²SCAN and HSE06 on the channel's crystal (4 atoms): 11 s on 16 vCPUs (Intel Xeon).", "melt, quench and vibrations of the glass with PET-MAD, 6 runs (108 atoms): 1,511 to 1,806 s each on 4 vCPUs (AMD EPYC).", "r²SCAN relaxation of the glass in the DFT code, 6 runs (108 atoms): 99 to 429 s each on 16 vCPUs (AMD EPYC).", "levels of the glass in the DFT code, once with HSE06 and twice with dielectric-dependent PBE0, 6 runs (108 atoms): 391 to 631 s each on 16 vCPUs (AMD EPYC).", "melt and quench of the insulator on the channel with PET-MAD, 10 runs (285 atoms): 765 to 2,555 s each on 16 vCPUs (AMD EPYC, Intel Xeon).", "r²SCAN relaxation of the stack in the DFT code, 10 runs (375 atoms): 381 to 980 s each on 16 vCPUs (AMD EPYC, Intel Xeon)."]}